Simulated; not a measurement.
{"formula": "NiTi4S8", "space_group": "R-3m", "property": "Bader charges", "method": {"name": "r²SCAN, with Bader's analysis of the density", "program": "our DFT code", "known_error": "In our tests on over 100 crystals, our DFT code's and VASP's mean charges of an element differed by 0.01 e in the median, and by about 0.3 e at most, in perchlorates, where our DFT code's match a calculation with all the electrons."}, "notes": ["Sites are numbered by element in the order of the structure's list, and are given only where an element's atoms differ by 0.05 e or more.", "A Bader charge is not an oxidation state: in a salt it's usually smaller, and in an alloy it also counts how the atoms share the space.", "Our own script averages the atoms' charges, and gives any maximum of the density on a bond between two like atoms of a non-metal or metalloid to those atoms.", "Electrons between the atoms, as in an electride, count as an atom's unless the density has a maximum there.", "The remaining notes are on the crystal's structure and ground state.", "Without a U, r²SCAN can turn an insulating sulfide or selenide with moments into a metal, as r²SCAN did GaV₄S₈ in our tests, though most such metals had no gap in HSE06 either.", "r²SCAN can give a metal moments that are too large, or that the real one lacks, and can choose the wrong order."], "caution": "The crystal's structure or ground state is in some doubt; see the notes after the results.", "structure": {"cell": {"a": 6.831, "c": 17.797}, "sites": [["Ni", "3a", 0, 0, 0], ["Ti", "3b", 0, 0, 0.5], ["Ti", "9d", 0.5, 0, 0.5], ["S", "6c", 0, 0, 0.2456], ["S", "18h", 0.1642, 0.8358, 0.0854]], "relaxed_in": "r²SCAN", "starting_structure": "a calculated one from the Alexandria database"}, "values": {"mean_charges_e": {"Ni": 0.89, "Ti": 1.8, "S": -1.01}, "charges_of_unlike_sites_e": {"Ti1": 1.76, "Ti2": 1.82, "S1": -0.97, "S2": -1.02}, "mean_basin_volumes_Å3": {"Ni": 10.9, "Ti": 8.9, "S": 24.1}}, "ground_state": {"method": "r²SCAN", "program": "our DFT code", "energy_above_hull_meV_per_atom": 67, "magnetic_order": "ferrimagnetic", "kind_of_order_is_decided_in_this_method": false}, "notes_on_the_results": {"notes": ["The remaining notes are on the crystal's structure and ground state.", "The crystal lies 67 meV per atom above another structure of this formula, one from the Materials Project in space group C2/m.", "The magnetic order is undecided, since the lowest states are too close to rank with confidence."]}, "run_times": {"this_property": ["Our DFT code, r²SCAN single point with Bader charges (13 atoms, 432 k-points, spin-polarised): 62 s on 16 vCPUs (Intel Xeon)."]}}